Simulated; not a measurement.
{"formula": "Ti3Ge", "space_group": "Pmmn", "property": "magnetic ordering temperature, exchange couplings and magnons", "method": {"name": "r²SCAN linear response, with a classical Monte Carlo", "program": "The DFT code and UppASD 6.0.2"}, "notes": ["The spins are turned slightly, with all the electrons free to relax, and the energy is mapped on E = −Σ J e·e over pairs of unit vectors, so a positive J favours parallel spins.", "The response is on a k-mesh of 686 points, with 92 empty bands and a smearing of 0.1 eV.", "The model leaves out anisotropy, which can hold a collinear order against a small gain.", "The Curie–Weiss temperature is much rougher than an ordering temperature, and can have the wrong sign where couplings compete.", "A coupling's neighbours are the number of such pairs that an atom of its first site has, on average.", "An element's sites are numbered as they come in the structure."], "caution": "Some of these results are doubtful; see the notes after them.", "structure": {"origin_choice": 2, "cell": {"a": 4.533, "b": 5.447, "c": 5.18}, "sites": [["Ti", "2a", 0.25, 0.25, 0.1212], ["Ti", "4e", 0.25, 0.0017, 0.6471], ["Ge", "2b", 0.25, 0.75, 0.1692]], "relaxed_in": "r²SCAN", "starting_structure": "a calculated one from the Open Quantum Materials Database"}, "values": {"neel_temperature_K": null, "mean_field_temperature_K": null, "curie_weiss_temperature_K": -4.0, "model_keeps_the_order": false, "magnon_bandwidth_meV": null, "mean_spins_with_what_they_induce_μB": {"Ti2": 0.36}, "chief_couplings": [{"pair": "Ti2–Ti2", "distance_Å": 2.7, "neighbours": 1, "spins": "opposed", "J_meV": -2.98}, {"pair": "Ti2–Ti2", "distance_Å": 2.74, "neighbours": 2, "spins": "parallel", "J_meV": 7.53}, {"pair": "Ti2–Ti2", "distance_Å": 2.74, "neighbours": 1, "spins": "opposed", "J_meV": 3.39}, {"pair": "Ti2–Ti2", "distance_Å": 3.86, "neighbours": 4, "spins": "opposed", "J_meV": -4.33}, {"pair": "Ti2–Ti2", "distance_Å": 4.3, "neighbours": 2, "spins": "parallel", "J_meV": 2.04}, {"pair": "Ti2–Ti2", "distance_Å": 4.53, "neighbours": 2, "spins": "parallel", "J_meV": 3.73}, {"pair": "Ti2–Ti2", "distance_Å": 5.09, "neighbours": 4, "spins": "opposed", "J_meV": -1.63}, {"pair": "Ti2–Ti2", "distance_Å": 5.45, "neighbours": 2, "spins": "parallel", "J_meV": -2.39}]}, "ground_state": {"method": "r²SCAN", "program": "dft", "energy_above_hull_meV_per_atom": 66, "magnetic_order": "antiferromagnetic", "kind_of_order_is_decided_in_this_method": false}, "notes_on_the_results": {"notes": ["With all its spins parallel, the crystal lies 3.6 meV per spin above this order in r²SCAN, which is far less than in the model. So its spins don't follow the model, and none of these values can be relied on.", "In this calculation it is a metal.", "All of one atom's couplings add up to: Ti2 +40.8 meV. In such a sum each counts as positive where it favours this order. The model fades them out between 7 and 14 Å, and each sum is of the faded ones, though the chief couplings are given whole. In the model, parallel spins lie 21 meV per spin above this order, with the structure held.", "Cooled in UppASD, the model ends in a spiral or canted state, 16 meV per spin below this order. That gain is 44.5% of the cooled state's energy. In that state the Ti2–Ti2 pairs at 3.86 Å that are opposed in this order have a mean cosine of −0.50, and the Ti2–Ti2 pairs at 5.45 Å that are parallel in this order have a mean cosine of −0.50.", "In a classical Monte Carlo (UppASD) the cooled state orders at 247 K, against 284 K in mean field. Since that state isn't the collinear order that was calculated, neither of its temperatures is given as a value. Couplings from small turns may not hold so far from the calculated order, so they suggest only that turning some spins would lower it. Moments this small change their size as they turn, which the model leaves out, so the temperatures may be wrong by a factor of two or more.", "The remaining notes are on the crystal's structure and ground state.", "Another structure of this formula, one built by analogy in space group P4_2/n, lies 60 meV per atom below the crystal.", "Another structure of this formula, one from the Materials Project in space group I-4, lies 50 meV per atom below the crystal.", "The magnetic order is undecided, since the lowest states are too close to rank with confidence. Only some starts reach its moments, and DFT often gives such a metal moments that the real one lacks, so this one's may not be real."]}, "run_times": {"this_property": ["r²SCAN single point (8 atoms, 120 k-points, spin-polarised, light settings): 10 s on 4 vCPUs (AMD EPYC).", "r²SCAN single point with exchange couplings (8 atoms, 686 k-points, spin-polarised): 54 min on 16 vCPUs (AMD EPYC).", "UppASD, classical Heisenberg Monte Carlo temperature scan with the model's ground state (4 spins and 708 couplings per cell, supercells of some thousands of spins): 52 s on 16 vCPUs (AMD EPYC).", "Together these used 15 vCPU-hours."]}}